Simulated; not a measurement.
{"defect": "a vacancy of O", "passivant": "H and F", "place": "1.2 Å into the amorphous Al₂O₃ from interface 1, amorphous Al₂O₃ under amorphous SiO₂", "stack": "amorphous Al₂O₃ on amorphous SiO₂", "series": ["the passivants of one O vacancy (at O118, a vacancy of O) in a stack of amorphous Al₂O₃ on amorphous SiO₂, by the passivant"], "model": "The clean cell has 235 atoms and is 11.0 × 11.0 Å in the plane. It repeats 11 Å of amorphous Al₂O₃ and 13 Å of amorphous SiO₂, with no vacuum. The periodic stack has 11 Å of amorphous Al₂O₃ and 13 Å of amorphous SiO₂, with two abrupt interfaces and no hydrogen. Both glasses were melted and quenched together, with walls to keep their cations from mixing, on the learned potential NEP89, and then annealed on the learned potential PET-MAD, while a restraint kept the layers from polarising along the normal. This one was chosen from 8 that r²SCAN relaxed, by their energies, gaps, built-in fields and odd coordinations. r²SCAN aged it by keeping whichever of 140 local disturbances lowered it, and relaxed its atoms and its period at a fixed area. It is one model of many possible local structures.", "method": "Plane-wave PAW DFT in our DFT code, with waves that fade out about a cutoff of 510 eV and end at 561, the one k-point (¼, ¼, ¼) and 0.01 eV of Gaussian smearing. The meta-GGA r²SCAN and the screened hybrid HSE06 each relaxed all the atoms, at a fixed lattice. The learned potential PET-MAD, which knows no charge, relaxed 50 starts of the bare defect and 58 with the passivant, and proposed their forms. Rough neutral single points, and then the relaxed states' orbitals, suggested which charges could be stable with the Fermi level between about -0.5 and 7.0 eV on HSE06's scale below. No charge past ±4 was tried, nor past ±2 in a cell that differs from the clean one only by an O atom or an added H. r²SCAN relaxed the likeliest forms, and any that were built by rule, with the charge +2, +1, 0 or −1 when bare and +2, +1 or 0 with the passivant. In each charge that the bare defect or the passivated one held, it also relaxed any new form among the lowest two that another learned potential found from those forms and 32 or more distortions. For the bare and the passivated defect that search had two rounds, whose starts and forms are counted together, repeats included. The second had more and other distortions, and handed up to twice as many forms to r²SCAN. HSE06 relaxed the lowest of them, and further starts. Each charge's lowest state was then solved again with a free spin and a search for lower electronic states. A charge counts only if it stays at the defect, and its periodic images are removed by this study's own solution of Komsa and Pasquarello's model for layered dielectrics. The single points are only of the charges that HSE06 holds. So small a cell can't show a shallow level. A layer's band edges are calculated apart, in the same functional on a k-mesh, and lined up by the potential at its inner atoms. They are the bulk material's, and lack a thin layer's confinement, though a monolayer's are those of the lone sheet. A crystal's have r²SCAN's shift from spin–orbit coupling, which nothing else has, and a glass's lie in the tails of its bands. No energy has vibrations or temperature.", "known_errors": "Against 10 measured activation energies of H₂'s reaction with dangling bonds and of the H's loss, with zero-point terms, HSE06 was 0.35 eV off on average (16% of their size). That missed our marks, but beat predicting no change between like cases. The others' mean misses were: HISS 0.36 eV (17%), r²SCAN 0.39 eV (18%). At the Si and Ge of a channel, its barriers counted from H₂ in the gas were on average 0.33 eV too low (21%), and its energies to free an H atom 0.48 eV too high (18%). Some of the measured barriers count from H₂ dissolved in the oxide, which could move that first error by 0.1 eV (6%) either way. Those are all in Si, SiGe, SiC or SiO₂, and no other material's, passivant's or step's energy was checked. r²SCAN's anharmonic X–H stretches were on average 2.6% from 12 measured ones, some of them on free surfaces. That failed our check, as it did no better between like cases than predicting no change. Against 10 measured levels of dangling bonds at Si and SiC under SiO₂, HSE06 was 0.58 eV off on average (28% of the gap). That failed our check, as it did no better between like cases than predicting no change. On Si its +1/0 levels were on average 0.31 eV too low (28%), and its 0/−1 levels 0.13 eV too high (12%). On SiC those of a C adatom over a second-layer C, which may not be the measured centre, were 2.01 eV too high (62%). Against 46 measured levels of main-group defects in bulk crystals, placed in the middle of such stacks' channels, HSE06 gave a value for 43, and was 0.13 eV off on average (7% of the gap). That missed our marks, but beat predicting no change between like cases. Against 24 measured levels of transition metals placed likewise, HSE06 was 0.18 eV off on average (13% of the gap). That passed our check. Against 9 measured levels in insulators, which are less surely assigned, HSE06 gave a value for 7, and was 0.54 eV off on average (8% of the insulator's calculated gap), mostly too low. That missed our marks, but beat predicting no change between like cases. Against 36 measured valence offsets at insulators, HSE06 was 0.73 eV off on average (36% of their size), mostly too low. That missed our marks, but beat predicting no change between like cases. HSE06's isotropic hyperfine couplings were a median of 22% from 9 measured ones. That missed our marks, but beat predicting no change between like cases. A 4×4 k-mesh moved r²SCAN's formation energies of seven defects by up to 0.03 eV (about 1%) in a stack on Si that is 12 Å wide, and a Si vacancy's by 0.18 eV (about 5%) in one of 11 Å. The search for forms had one round unless the method says two, and it can miss a lower one, above all in a glass. After one round, a harder search put some charge over 0.1 eV lower in r²SCAN in 18 of 70 random defects, by 0.55 eV on average (19% of those formation energies) and up to 1.3. After two, a third round did so in 8 of 50 others, by 0.47 eV on average (23% of those formation energies) and up to 1.0. A state with fewer than two unpaired electrons had our DFT code's light search for lower electronic states, and its standard one lowered none of 180 such states. In 139 defects, VASP's r²SCAN levels on the same structures differed by 0.02 eV on average (0.8% of the first layer's HSE06 gap). In 73 cases drawn at random, a wider search from another seed found a passivated form over 0.1 eV lower in r²SCAN for 21, by up to 3.44 eV (74% of its binding energy). In 69 cases, VASP's r²SCAN binding energy on the same structures differed by 0.03 eV on average (0.5%).", "notes": ["Bare: In r²SCAN charge +2 lies 0.68 eV lower, by its relaxation alone, once the defect has moved to a site nearby, which isn't counted here.", "Bare: In HSE06 these atoms have left their sites in the clean stack, by up to 1.9 Å: in charge +2, Al8. The energies and levels of such a charge include that rearrangement.", "Bare: No vacancy was annealed. An ionic glass can close up around an ionised one, so charge +2 may reach lower forms, which would raise its levels. In two bulk cells of amorphous IGZO, anneals gained 0.5 to 0.9 eV, though much of that may have been the glass's own ageing.", "With the passivant: In HSE06 these atoms have left their sites in the clean stack, by up to 2.0 Å: in charge 0, Al8. The energies and levels of such a charge include that rearrangement.", "With the passivant: In HSE06's charge 0 the stack has rebonded well beyond the defect, and an atom over 5 Å away has moved by over 1 Å. Its energy and levels include that rearrangement."], "conventions": "Edges, levels and orbitals count from each functional's own valence edge of amorphous Al₂O₃, where that layer comes nearest to the bare defect. A built-in field makes that edge vary with depth, which moves any energy that changes the charge. A binding energy is what it takes to remove the passivant, and a reaction energy is negative where passivation gives energy off. An energy at an edge or at mid-gap has the Fermi level there in amorphous Al₂O₃, and each defect in its lowest held charge. Atoms keep their numbers in the clean stack, added ones follow those, and z runs across the layers. Each near atom is at its periodic image nearest the defect, so a bond may cross the cell's edge. An IAO charge is an atom's charge in our DFT code's intrinsic atomic orbitals.", "band_edges_eV": {"HSE06": {"amorphous Al₂O₃": {"valence": 0.0, "conduction": 5.44}, "amorphous SiO₂": {"valence": -0.52, "conduction": 6.95}}, "HISS": {"amorphous Al₂O₃": {"valence": 0.0, "conduction": 6.51}, "amorphous SiO₂": {"valence": -0.51, "conduction": 8.03}}, "TASK": {"amorphous Al₂O₃": {"valence": 0.0, "conduction": 6.12}, "amorphous SiO₂": {"valence": -0.52, "conduction": 7.97}}, "r²SCAN": {"amorphous Al₂O₃": {"valence": 0.0, "conduction": 4.37}, "amorphous SiO₂": {"valence": -0.51, "conduction": 5.85}}}, "binding_energy_eV": {"against a free H atom and a free F atom": {"with both in charge +2": {"HSE06": 8.13, "HISS": 8.5, "r²SCAN": 8.37}, "with both in charge 0": {"HSE06": 10.17, "HISS": 10.41, "r²SCAN": 10.53}, "at the valence edge": {"HSE06": 8.13, "HISS": 8.5, "r²SCAN": 8.37}, "at mid-gap": {"HSE06": 8.4, "HISS": 8.5, "r²SCAN": 9.28}, "at the conduction edge": {"HSE06": 10.17, "HISS": 10.41, "r²SCAN": 10.53}}}, "effect on the gap of amorphous Al₂O₃": {"bare, it has a deep level in the gap; with the passivant, it has a deep level in the gap": ["HSE06", "HISS", "TASK", "r²SCAN"]}, "lowest_held_charges_as_the_Fermi_level_rises_through_that_gap": {"bare": {"HSE06": ["+2", "0"], "HISS": ["+2", "0"], "TASK": ["+2", "0"], "r²SCAN": ["+2", "0"]}, "passivated": {"HSE06": ["+2", "0"], "HISS": ["+2", "0"], "TASK": ["+2", "0"], "r²SCAN": ["+2", "0"]}}, "charge_transition_levels_eV": {"bare": {"+2/+1, which are never the lowest together in HSE06": {"TASK": 4.13, "r²SCAN": 3.0}, "+2/0": {"HSE06": 3.61, "HISS": 4.29, "TASK": 3.52, "r²SCAN": 2.81}, "+1/0, which are never the lowest together in HSE06": {"HSE06": 3.41, "HISS": 4.18, "r²SCAN": 2.63}}, "passivated": {"+2/0": {"HSE06": 2.59, "HISS": 3.34, "TASK": 1.43, "r²SCAN": 1.73}}}, "agreement_of_the_functionals": {"spread_of_the_binding_energy_at_mid-gap": "0.88 eV, or 10% of HSE06's binding energy", "all_give_the_reaction_with_the_elements_one_sign": true}, "bare_at_mid-gap_in_HSE06": [{"charge": "+2", "net_spin_moment_mu_B": 0, "atoms": [{"atom": "Al11", "bonds_angstrom": {"O57": 1.68, "O60": 1.78, "O64": 1.845, "O121": 1.892}, "bond_angles_degrees": [91.3, 103.9, 105.8, 112.9, 113.9, 127.7], "iao_charge": 1.38, "iao_charge_in_the_clean_stack": 1.37}, {"atom": "Al22", "bonds_angstrom": {"O77": 1.707, "O129": 1.781, "O219": 1.789, "O121": 1.922}, "bond_angles_degrees": [90.7, 94.3, 96.6, 108.6, 117.9, 144.0], "iao_charge": 1.39, "iao_charge_in_the_clean_stack": 1.31}, {"atom": "Al8", "bonds_angstrom": {"O125": 1.76, "O178": 1.824, "O207": 1.84, "O58": 1.916, "O218": 2.027}, "iao_charge": 1.31, "iao_charge_in_the_clean_stack": 1.31}, {"atom": "Al4", "bonds_angstrom": {"O171": 1.683, "O218": 1.859, "O224": 1.871, "O207": 1.912, "O196": 2.228}, "iao_charge": 1.4, "iao_charge_in_the_clean_stack": 1.36}, {"atom": "O178", "bonds_angstrom": {"Al8": 1.824, "Al52": 1.845, "Al13": 1.867}, "bond_angles_degrees": [105.1, 121.8, 133.1], "iao_charge": -0.88, "iao_charge_in_the_clean_stack": -0.91}, {"atom": "O77", "bonds_angstrom": {"Si148": 1.591, "Al22": 1.707}, "bond_angles_degrees": [119.5], "iao_charge": -0.96, "iao_charge_in_the_clean_stack": -0.9}, {"atom": "O116", "bonds_angstrom": {"Al52": 1.738, "Al9": 1.872, "Al47": 1.921}, "bond_angles_degrees": [87.9, 109.0, 162.8], "iao_charge": -0.89, "iao_charge_in_the_clean_stack": -0.86}, {"atom": "Al23", "bonds_angstrom": {"O98": 1.729, "O75": 1.733, "O94": 1.77, "O218": 1.854}, "bond_angles_degrees": [88.7, 102.0, 103.6, 112.4, 118.8, 126.9], "iao_charge": 1.35, "iao_charge_in_the_clean_stack": 1.32}], "distances_across_the_defect_angstrom": {"Al11–Al22": 3.38, "Al11–Al8": 4.18, "Al22–Al8": 4.67}, "new_bonds_angstrom": {"Al4–O196": 2.23, "Al8–O58": 1.92, "Al8–O218": 2.03, "Al11–O121": 1.89, "Al13–O178": 1.87}, "broken_bonds_angstrom": {"Al4–O178": 2.99, "Al8–O77": 4.0, "Al8–O116": 3.41, "Al23–O58": 2.54}, "largest_move_of_a_host_atom_angstrom": {"within 5 Å": 1.9, "beyond": 0.64}, "included_correction_for_periodic_images_eV": 0.69}], "passivated_in_HSE06": [{"charge": "+2", "net_spin_moment_mu_B": 0, "atoms": [{"atom": "H236", "bonds_angstrom": {"O125": 0.998}, "iao_charge": 0.38}, {"atom": "F237", "bonds_angstrom": {"Al11": 1.784, "Al22": 1.89}, "bond_angles_degrees": [143.6], "iao_charge": -0.48}, {"atom": "Al11", "bonds_angstrom": {"O57": 1.664, "O60": 1.764, "O64": 1.78, "F237": 1.784}, "bond_angles_degrees": [93.6, 95.4, 107.0, 113.8, 119.1, 123.7], "iao_charge": 1.43, "iao_charge_in_the_clean_stack": 1.37}, {"atom": "Al22", "bonds_angstrom": {"O121": 1.747, "O219": 1.846, "F237": 1.89, "O129": 1.904, "O77": 1.928}, "iao_charge": 1.34, "iao_charge_in_the_clean_stack": 1.31}, {"atom": "Al8", "bonds_angstrom": {"O178": 1.824, "O207": 1.838, "O77": 1.854, "O125": 1.879, "O116": 1.97}, "iao_charge": 1.35, "iao_charge_in_the_clean_stack": 1.31}, {"atom": "Al9", "bonds_angstrom": {"O71": 1.752, "O205": 1.773, "O113": 1.799, "O116": 1.851}, "bond_angles_degrees": [83.2, 89.9, 102.0, 119.8, 127.7, 138.3], "iao_charge": 1.37, "iao_charge_in_the_clean_stack": 1.31}, {"atom": "O125", "bonds_angstrom": {"H236": 0.998, "Al32": 1.873, "Al8": 1.879}, "bond_angles_degrees": [105.5, 112.2, 139.3], "iao_charge": -0.79, "iao_charge_in_the_clean_stack": -0.89}], "distances_across_the_defect_angstrom": {"Al22–Al8": 3.17, "Al11–Al22": 3.49, "Al11–Al8": 3.83}, "new_bonds_angstrom": {"Al11–F237": 1.78, "Al22–F237": 1.89, "Al30–O72": 2.18, "O125–H236": 1.0}, "broken_bonds_angstrom": {"Al9–O125": 2.85}, "largest_move_of_a_host_atom_angstrom": {"within 5 Å": 0.65, "beyond": 0.2}, "included_correction_for_periodic_images_eV": 0.5}, {"charge": "0", "net_spin_moment_mu_B": 0, "atoms": [{"atom": "H236", "bonds_angstrom": {"Al33": 1.68, "Al8": 1.914}, "bond_angles_degrees": [120.5], "iao_charge": -0.26}, {"atom": "F237", "bonds_angstrom": {"Al22": 1.79, "Al11": 1.885}, "bond_angles_degrees": [111.3], "iao_charge": -0.5}, {"atom": "Al11", "bonds_angstrom": {"O57": 1.722, "O121": 1.852, "O64": 1.856, "F237": 1.885, "O60": 1.89}, "iao_charge": 1.36, "iao_charge_in_the_clean_stack": 1.37}, {"atom": "Al22", "bonds_angstrom": {"O77": 1.714, "F237": 1.79, "O129": 1.834, "O219": 1.846, "O121": 2.099}, "iao_charge": 1.4, "iao_charge_in_the_clean_stack": 1.31}, {"atom": "Al8", "bonds_angstrom": {"O125": 1.794, "O178": 1.851, "O58": 1.854, "H236": 1.914, "O207": 1.952, "O218": 1.972}, "iao_charge": 1.24, "iao_charge_in_the_clean_stack": 1.31}, {"atom": "Al4", "bonds_angstrom": {"O171": 1.683, "O218": 1.817, "O207": 1.84, "O224": 1.841}, "bond_angles_degrees": [83.9, 88.8, 99.6, 114.3, 127.0, 145.6], "iao_charge": 1.4, "iao_charge_in_the_clean_stack": 1.36}, {"atom": "O178", "bonds_angstrom": {"Al52": 1.786, "Al13": 1.82, "Al8": 1.851}, "bond_angles_degrees": [102.1, 125.0, 132.7], "iao_charge": -0.91, "iao_charge_in_the_clean_stack": -0.91}, {"atom": "Al5", "bonds_angstrom": {"O87": 1.749, "O79": 1.765, "O89": 1.799, "O100": 1.823}, "bond_angles_degrees": [97.3, 107.4, 108.7, 110.5, 112.3, 118.6], "iao_charge": 1.38, "iao_charge_in_the_clean_stack": 1.37}], "distances_across_the_defect_angstrom": {"Al11–Al22": 3.03, "Al11–Al8": 4.24, "Al22–Al8": 4.81}, "new_bonds_angstrom": {"Al3–O74": 2.06, "Al5–O89": 1.8, "Al8–O58": 1.85, "Al8–O218": 1.97, "Al8–H236": 1.91, "Al11–O121": 1.85, "Al11–F237": 1.88, "Al13–O178": 1.82, "Al14–O99": 1.98, "Al16–O123": 1.93, "Al18–O92": 2.18, "Al22–F237": 1.79, "Al33–O113": 2.03, "Al33–H236": 1.68, "Al51–O73": 2.06}, "broken_bonds_angstrom": {"Al4–O178": 2.87, "Al5–O99": 3.0, "Al6–O86": 3.09, "Al8–O77": 4.33, "Al8–O116": 3.4, "Al29–O123": 2.58, "Al30–O175": 3.2, "Al33–O58": 2.82, "Al37–O197": 2.99}, "largest_move_of_a_host_atom_angstrom": {"within 5 Å": 2.0, "beyond": 1.05}, "included_correction_for_periodic_images_eV": -0.03, "near_atoms_angstrom": {"O125": [0.74, 0.14, -1.02], "Al32": [-0.95, 0.17, -1.59], "Al8": [1.95, 1.08, -0.09], "O60": [-2.13, 1.04, -0.51], "F237": [-2.06, -1.0, 0.87], "O179": [-1.17, -1.57, -1.48], "Al11": [-2.03, 0.82, 1.36], "O64": [-0.72, 2.14, 1.29], "O207": [1.63, 1.04, 1.83], "Al22": [-1.1, -1.99, 2.01], "O58": [1.23, 2.75, -0.45], "O121": [-1.5, -0.12, 2.86], "O178": [-0.18, 0.18], "O77": [0.45, -1.85, 2.72], "O129": [-0.65, -3.2, 0.7], "Al52": [2.98, -1.93, 0.44], "H236": [2.93, 1.34, -1.72], "O113": [1.72, 0.25, -3.47], "O218": [3.43, 2.26, 0.47], "O57": [-3.51, 1.6, 1.77], "Al33": [2.24, 2.15, -3.01], "Al4": [3.25, 1.83, 2.23], "Al23": [2.85, 3.72, -0.53], "O219": [-1.89, -3.42, 2.88], "Al13": [4.77, 0.84, 0.23], "Al45": [3.62, -0.02, -3.71], "O75": [2.82, 3.75, -2.28], "O224": [4.92, 1.09, 2.02], "O171": [3.38, 2.38], "O73": [3.49, 1.86, -4.26], "O87": [0.63, 4.07, -6.24], "O89": [3.25, 2.85, -6.78], "Al5": [1.89, 3.82, -7.43], "O79": [2.76, -7.6], "O100": [1.42, 3.16, -9.06]}}], "higher_forms_with_the_passivant": {"charge +2": {"HSE06": [{"eV_higher": 0.12, "net_spin_moment_mu_B": 0, "new_bonds_angstrom": {"Al11–O121": 2.02, "Al11–F237": 1.9, "Al15–O217": 1.98, "Al19–O106": 2.1, "Al22–F237": 1.81, "Al32–O177": 2.06, "O125–H236": 0.99}, "broken_bonds_angstrom": {"Al9–O125": 3.04, "Al20–O175": 2.53, "Al47–O116": 2.62}}], "r²SCAN": [{"eV_higher": 0.15, "net_spin_moment_mu_B": 0, "new_bonds_angstrom": {"Al11–O121": 2.01, "Al11–F237": 1.89, "Al15–O217": 2.02, "Al19–O106": 2.14, "Al22–F237": 1.82, "Al32–O177": 2.08, "O125–H236": 1.01}, "broken_bonds_angstrom": {"Al9–O125": 3.05, "Al20–O175": 2.43, "Al23–O58": 2.3, "Al47–O116": 2.58}}, {"eV_higher": 0.46, "net_spin_moment_mu_B": 0, "new_bonds_angstrom": {"Al8–F237": 1.9, "Al11–O128": 1.94, "Al18–O92": 2.15, "Al22–F237": 1.85, "Al30–O72": 2.03, "Al32–O177": 2.03, "O125–H236": 0.99}}, {"eV_higher": 0.5, "net_spin_moment_mu_B": 0, "new_bonds_angstrom": {"Al11–F237": 1.78, "Al22–F237": 1.93, "O218–H236": 0.97}, "broken_bonds_angstrom": {"Al23–O218": 2.81}}, {"eV_higher": 0.75, "net_spin_moment_mu_B": 0, "new_bonds_angstrom": {"Al11–F237": 1.79, "Al22–O54": 1.89, "Al22–F237": 1.92, "O77–H236": 0.98}, "broken_bonds_angstrom": {"Al22–O77": 2.68}}]}, "charge 0": {"r²SCAN": [{"eV_higher": 0.12, "net_spin_moment_mu_B": 0, "new_bonds_angstrom": {"Al5–O89": 2.0, "Al8–O58": 1.87, "Al8–O218": 1.98, "Al8–H236": 1.83, "Al11–O121": 1.88, "Al11–F237": 1.87, "Al13–O178": 1.83, "Al16–O123": 2.15, "Al22–F237": 1.79, "Al33–O113": 2.12, "Al33–H236": 1.65}, "broken_bonds_angstrom": {"Al4–O178": 2.87, "Al8–O77": 4.3, "Al8–O116": 3.4, "Al30–O175": 3.02, "Al33–O58": 2.74, "Al37–O197": 2.72}}, {"eV_higher": 0.2, "net_spin_moment_mu_B": 0, "new_bonds_angstrom": {"Al5–O89": 2.1, "Al8–O58": 1.9, "Al8–O218": 2.0, "Al8–H236": 1.8, "Al11–F237": 1.75, "Al13–O178": 1.87, "Al22–F237": 1.9, "Al33–H236": 1.65}, "broken_bonds_angstrom": {"Al4–O178": 2.76, "Al8–O77": 4.23, "Al8–O116": 3.4, "Al30–O175": 2.39, "Al33–O58": 2.49, "Al37–O197": 2.57}}, {"eV_higher": 1.14, "net_spin_moment_mu_B": 0, "new_bonds_angstrom": {"Al5–O89": 2.17, "Al8–H236": 1.76, "Al11–F237": 1.77, "Al13–O178": 1.9, "Al16–O123": 2.27, "Al22–F237": 1.87, "Al33–H236": 1.75}, "broken_bonds_angstrom": {"Al8–O77": 3.61, "Al9–O125": 3.03, "Al47–O116": 2.78}}, {"eV_higher": 1.28, "net_spin_moment_mu_B": 0, "new_bonds_angstrom": {"Al8–H236": 1.67, "Al11–O121": 1.94, "Al11–F237": 1.89, "Al22–H236": 1.86, "Al22–F237": 1.87}}, {"eV_higher": 1.39, "net_spin_moment_mu_B": 0, "new_bonds_angstrom": {"Al4–O196": 2.26, "Al5–O89": 2.25, "Al8–F237": 1.81, "Al11–O121": 1.89, "Al11–H236": 1.81, "Al11–F237": 2.17, "Al13–O178": 1.89, "Al16–O123": 2.26, "Al22–H236": 1.76, "Al22–F237": 2.02}, "broken_bonds_angstrom": {"Al4–O178": 2.83, "Al8–O77": 3.07, "Al30–O175": 2.78}}, {"eV_higher": 3.76, "net_spin_moment_mu_B": 0, "new_bonds_angstrom": {"Al5–O89": 2.02, "Al11–F237": 1.79, "Al16–O123": 2.17, "Al22–F237": 1.87, "Al30–O72": 2.06, "Al51–O73": 2.01, "O125–H236": 1.02}, "broken_bonds_angstrom": {"Al9–O125": 2.98}}]}}, "charges_tried_and_not_held_with_the_passivant": {"HSE06": {"+1": "an electron lay in the stack's own empty states, wholly or in part"}, "r²SCAN": {"+1": "an electron lay in the stack's own empty states, wholly or in part"}}, "run_times": ["r²SCAN relaxation in our DFT code, 23 runs (234 to 235 atoms): 40 to 404 s each on 16 vCPUs (AMD EPYC, Intel Xeon).", "search of the defect's forms with the learned potential PET-MAD, 4 runs (234 to 236 atoms): 261 to 418 s each on 16 vCPUs (AMD EPYC, Intel Xeon).", "r²SCAN single point with a search for lower states in our DFT code, 5 runs (234 to 235 atoms): 66 to 126 s each on 16 vCPUs (AMD EPYC).", "r²SCAN rough single points on the proposed forms in our DFT code, 12 runs (234 to 236 atoms): 14 to 164 s each on 16 vCPUs (AMD EPYC, AMD EPYC 9755, Intel Xeon, Intel Xeon 6975P-C).", "relaxations with a learned potential, and not DFT, 10 runs (234 to 236 atoms): 11 to 20 s each on one shared H100.", "HSE06 relaxation in our DFT code (235 atoms): 16 s on one H200.", "HSE06 single point with a search for lower states in our DFT code (235 atoms): 25 s on one H200.", "HSE06 relaxation in our DFT code, 5 runs (234 atoms): 133 to 715 s each on 16 vCPUs (AMD EPYC, Intel Xeon).", "HSE06 single point with a search for lower states in our DFT code, 3 runs (234 atoms): 615 to 884 s each on 16 vCPUs (AMD EPYC, Intel Xeon).", "HISS single point with a search for lower states in our DFT code (234 atoms): 1,098 s on 16 vCPUs (Intel Xeon).", "HISS single point with a search for lower states in our DFT code, 3 runs (234 to 235 atoms): 36 to 64 s each on one H200.", "TASK single point with a search for lower states in our DFT code, 4 runs (234 to 235 atoms): 71 to 227 s each on 16 vCPUs (AMD EPYC, Intel Xeon).", "r²SCAN relaxation in our DFT code, 20 runs (235 to 236 atoms): 10 to 19 s each on one H100.", "r²SCAN single point with a search for lower states in our DFT code, 3 runs (236 atoms): 10 s each on one H100.", "HSE06 relaxation in our DFT code, 4 runs (236 atoms): 14 to 41 s each on one H100.", "HSE06 single point with a search for lower states in our DFT code, 2 runs (236 atoms): 26 s each on one H100.", "HISS single point with a search for lower states in our DFT code, 2 runs (236 atoms): 39 to 41 s each on one H100.", "TASK single point with a search for lower states in our DFT code, 2 runs (236 atoms): 10 s each on one H100."]}